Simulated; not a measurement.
{"fragment": "Cl", "formula": "Cl", "covered_by": "O*, 10 in the cell, or 9.6 a nm²", "face": "δ-Ni₂Si(100)", "about": "Part of a network of reactions for the thermal atomic layer deposition of Ni2Si on itself. The slab was cut from the crystal at rev-vdW-DF2's lattice (a = 5.016, b = 3.715, c = 7.040 Å), and is 6.9 Å thick, with its lowest 44% of atoms held and Ni outermost. In rev-vdW-DF2 it had the lowest surface energy, by only 1 to 3%, of 57 endings of 9 low-index faces that aren't polar, each in its smallest cell, at chemical potentials midway between those of the film's equilibria with its two neighbouring solids. In rev-vdW-DF2's tests of this slab with Cl, CO and an adatom, a finer k-mesh than the energies' moved an energy of adsorption by up to 0.007 eV (0.5%), a wider cell (where the site was the same) by 0.009 eV (0.7%), and more held layers by 0.07 eV (5.0%), where the percentages are of those energies' mean size. The film is taken to be this form of the crystal, though it may grow in another, or be amorphous.", "method": "Plane-wave PAW DFT in our DFT code. rev-vdW-DF2 made the structures and vibrations, from starts that learned potentials proposed, and r²SCAN+rVV10, optB88-vdW and RPBE are single points on those structures. optB88-vdW is close kin to rev-vdW-DF2, so their agreement shows little. RPBE has no dispersion, so it binds large fragments too weakly, to the slab and to each other. A star marks what is adsorbed. Energies are electronic, with no zero-point energy unless they say so. PET-MAD ran with D3 dispersion. The slab is Ni48Si24, with its lowest 32 atoms held, in a cell of 1.05 nm² by 22.5 Å, with a dipole correction. Its k-mesh is 2×2 shifted for structures and 3×3 for energies, which are extrapolated from a Gaussian smearing of 0.2 eV. Each energy had a search for lower electronic states. rev-vdW-DF2's also tested for a magnet, and the other methods have spin only where it found one. In a bond or a structure the slab's atoms are marked (s) and the layer's (l), and z is from the slab's highest atom under the layer alone. Atoms count as bonded within 1.22 times the sum of their covalent radii plus 0.1 Å, and hollows of different stacking aren't told apart. Wavenumbers are with the slab held still, so by the reduced mass the stretch of a bond to one of its atoms is too low, by up to about half where that atom is much the lighter. The layer is held still too, so the stretch of a heavy atom's bond to one of its light atoms can be several times too low. The layer's copies are spectators, and whatever the equation names is added to them. Every structure has that same count, which stay whole on the slab but are arranged anew, and its energy is taken against the layer alone, as its own search arranged it, which needn't be the lowest way. What is added can squeeze the spectators into the rest of a small cell, which can cost more than on a wide face at this coverage. Only a metal atom that is added, bare or in a complex, may bond to spectators, and not if one of its ligands is their like. Any other bond to one counts as another species, and so as another step. Whether such a layer would form, or last at a process's temperature, isn't tested here.", "the_layer_alone_in_rev-vdW-DF2": {"copies_by_their_bonds": {"O to 2 Ni and 1 Si": 6, "O to 2 Si": 2, "O to 1 Ni and 1 Si": 2}, "copies_under_a_slab_atom": 1, "it_rebuilds_the_face": "It moves atoms of the slab by up to about 1.6 Å."}, "known_errors": ["Against 9 binding energies of H, O and small molecules on Ru, Rh and Ir, derived from measurements, the mean absolute error was 0.33 eV (29% of the mean size) in rev-vdW-DF2, 0.49 (43%) in r²SCAN+rVV10, 0.33 (29%) in optB88-vdW and 0.29 (25%) in RPBE. In rev-vdW-DF2, all of them were too strong. RPBE's error is mostly that of NH₃ and two alkanes, which it binds too weakly or not at all. In rev-vdW-DF2, 7 differences between them of over 0.2 eV (0.61 on average) were 25% off, and 100% had the right sign. So rev-vdW-DF2 missed our pass mark (0.2 eV and 25%, with differences under 50% off and 85% right in sign). Trends between faces are barely tested. No measured case had a halogen, a precursor or a large ligand, or was on Mo or a compound.", "That check is of clean faces. Among spectators only two values were checked, water's binding among O on Ru and CO's barrier to burning among O on Rh (with 0.44 of a layer, against the measured 0.5), and the mean absolute error was 0.18 eV (20% of the mean size) in rev-vdW-DF2, 0.33 (37%) in r²SCAN+rVV10, 0.18 (21%) in optB88-vdW and 0.27 (30%) in RPBE. These are too few for a pass.", "A lower arrangement may exist. A fragment that is no step's reactant has seldom had such a start.", "Of 161 random states and tops on covered faces, a search twice as long from another seed found one lower by over 0.1 eV for 29 (18%), by 1.12 eV at most, and only a higher one for 25. It found one for 1 of the 2 that had none.", "In 14 random cases with no spin in the narrower cells, VASP's r²SCAN+rVV10 gave the saddles' heights over their two ends within 0.008 eV of this program's on average (1.0% of their mean size), and 0.04 eV at worst."], "search": "The learned potential PET-MAD relaxed 120 starts, and then 128 changes to the lowest. Some were set aside, as two spectators came within bonding distance (1 start). Another learned potential relaxed the lowest again. DFT relaxed 3 of the proposed structures.", "reaction": "Cl(g) → Cl*", "its_energy_eV": {"covered": {"r²SCAN+rVV10": -4.25, "optB88-vdW": -3.28, "RPBE": -2.69, "signs": "agree"}, "clean": {"rev-vdW-DF2": -3.56, "r²SCAN+rVV10": -3.69, "optB88-vdW": -3.51, "RPBE": -3.08}}, "rise_from_the_clean_face_eV": {"r²SCAN+rVV10": -0.57, "optB88-vdW": 0.23, "RPBE": 0.39, "signs": "differ"}, "in_rev-vdW-DF2": {"bonded": "Cl to 2 Ni", "bonded_on_the_clean_face": "Cl to 2 Ni", "bonds_to_the_slab_Å": {"Cl1–Ni(s)": [2.15, 2.18]}, "bader_charge_e": -0.44, "work_function_eV": {"the_layer_alone": 5.91, "with_it": 5.84}, "moment_of_the_cell_μB": 0.71, "wavenumbers_cm-1": "75 206 297", "to_the_nearest_spectators_Å": ["Cl1–O(l) 3.44", "Cl1–O(l) 3.79", "Cl1–O(l) 3.94"], "structure_Å": "Cl1 0.00 0.00 1.37; Ni(s) -1.36 1.29 0.33; Ni(s) 0.37 -0.13 -0.77; O(l) -1.41 -2.74 -0.16; O(l) 1.28 -3.31 0.05; O(l) -2.78 2.61 0.39"}, "doubts": ["Some of these results are doubtful; see the notes after them."], "notes_on_the_results": {"doubts": ["Cl*, with the layer, moves an atom of the slab by about 2.02 Å, so it doesn't simply lie on the face as that was cut.", "Cl* has a moment in r²SCAN+rVV10 that differs from rev-vdW-DF2's by over 2 μB, so that energy may include the slab's own magnetism."]}, "run_times": ["a search for a fragment's layers with the learned potential PET-MAD (92 atoms): 3,345 s on 16 vCPUs (AMD EPYC).", "anneals by molecular dynamics, and relaxations with a learned potential, and not DFT (82 atoms): 93 s on one shared H100.", "relaxations with a learned potential, and not DFT, 2 runs (82 to 83 atoms): 1 to 2 s each on one shared H100.", "rev-vdW-DF2 relaxation of a slab in our DFT code, 8 runs (82 to 83 atoms): 59 to 192 s each on 16 vCPUs (AMD EPYC, Intel Xeon).", "rev-vdW-DF2 single point on a slab in our DFT code, with a search for lower electronic states, 5 runs (82 to 83 atoms): 42 to 722 s each on 16 vCPUs (AMD EPYC, Intel Xeon).", "a search for a fragment's poses with the learned potential PET-MAD (73 atoms): 44 s on 16 vCPUs (AMD EPYC).", "a search for a fragment's poses among spectators with the learned potential PET-MAD (83 atoms): 733 s on 16 vCPUs (Intel Xeon).", "r²SCAN+rVV10 single point on a slab in our DFT code, with a search for lower electronic states, 3 runs (82 to 83 atoms): 141 to 2,471 s each on 16 vCPUs (AMD EPYC, Intel Xeon).", "optB88-vdW single point on a slab in our DFT code, with a search for lower electronic states, 3 runs (82 to 83 atoms): 36 to 868 s each on 16 vCPUs (AMD EPYC, Intel Xeon).", "RPBE single point on a slab in our DFT code, with a search for lower electronic states, 3 runs (82 to 83 atoms): 50 to 165 s each on 16 vCPUs (AMD EPYC, Intel Xeon).", "rev-vdW-DF2 force constants of an adsorbate by finite differences in our DFT code (83 atoms): 121 s on 16 vCPUs (Intel Xeon)."]}